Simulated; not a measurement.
{"formula": "PtSb", "space_group": "P6_3/mmc", "property": "electron–phonon coupling and superconductivity", "method": {"name": "Harmonic phonons and their coupling to the electrons by linear response in r²SCAN, without spin–orbit coupling, and then the isotropic Eliashberg equations, with an assumed μ* of 0.13, the conventional value (arXiv:cond-mat/9604124), which we take at the phonons' root mean square energy", "program": "dft", "known_error": "In our tests on 39 superconductors it gave 0.3 to 5.5 times the measured transition temperature, and typically 1.3 times, on 20 its λ was typically 1.5 times the value inferred from experiment, and a few metals that hardly superconduct, or don't, got transitions of up to 12 K."}, "notes": ["The mesh of phonons stands for a supercell 11 Å wide. The electrons' smearing of 0.4 eV, with which the phonons were calculated, can hide a weak charge-density wave. For the sums over the Fermi surface, the phonons and their coupling were interpolated onto a much denser mesh.", "Spin–orbit coupling is left out, which may matter with Pt.", "Our own script gets the gap at 0 K, which is Δ and not 2Δ, from the isotropic transition by Mitrović's fit, the coherence length from that gap, and the penetration depth from λ and the plasma energy, as means over directions for a crystal without defects."], "caution": "Some of these results are doubtful; see the notes after them.", "values": {"electron_phonon_coupling_lambda": 0.66, "lambda_by_the_element_that_moves": {"Pt": 0.45, "Sb": 0.21}, "three_lowest_branches_share_of_lambda_percent": 54, "most_strongly_coupled_share_of_the_zone_that_gives_half_of_lambda_percent": 40, "superconducting_temperature_K": 1.9, "superconducting_temperature_at_other_mu_star_K": {"0.10": 2.6, "0.16": 1.3}, "superconducting_temperature_anisotropic_K": 2.4, "superconducting_temperature_by_mcmillans_formula_K": 2.1, "superconducting_temperature_by_allen_and_dynes_formula_K": 2.2, "superconducting_gap_meV": 0.29, "gap_spread_percent": 87, "london_penetration_depth_nm": 39, "coherence_length_nm": 370, "sommerfeld_coefficient_with_phonon_enhancement_mJ_per_K2_per_mol_of_formula_units": 3.6, "states_of_both_spins_at_fermi_level_per_eV_per_atom": 0.46, "plasma_energy_eV": 6.5, "root_mean_square_fermi_speed_1e6_m_per_s": 0.86, "coupling_weighted_logarithmic_mean_phonon_energy_meV": 8.0, "coupling_weighted_root_mean_square_phonon_energy_meV": 10, "lambda_times_mean_square_phonon_energy_meV2": 68, "phonon_energy_below_which_half_of_lambda_lies_meV": 7.1, "highest_phonon_energy_meV": 24}, "measured": ["Measured: superconducting temperature 2.1 K (B8_1)."], "structure": {"cell": {"a": 4.179, "c": 5.528}, "sites": [["Pt", "2a", 0, 0, 0], ["Sb", "2c", "1/3", "2/3", 0.25]], "relaxed_in": "r²SCAN", "starting_structure": "a measured one from the Crystallography Open Database"}, "ground_state": {"method": "r²SCAN", "program": "dft", "energy_above_hull_meV_per_atom": 12, "magnetic_order": "none"}, "notes_on_the_results": {"notes": ["The anisotropic transition temperature is from equations that let the gap vary over the Fermi surface, and follow the density of states away from the Fermi level. At a quarter of that temperature, the middle 90% of the states at the Fermi level have gaps of 0.20 to 0.49 meV, a spread of 87% of their mean.", "With an eighth of the points on the mesh for the Fermi surface, λ comes out within 1%, and the transition within 0.1 K. The full mesh's density of states is within 3% of the converged one. The phonons' own mesh wasn't refined. At q = (0.5, 0, 0) and q = (0.5, 0, 0.5) in the reciprocal axes of the cell that is given, where a distortion would double the primitive cell, the phonons are merely interpolated, so an instability there could be missed."]}, "run_times": {"this_property": ["r²SCAN single point (4 atoms, 144 k-points): 6 s on 4 vCPUs (Intel Xeon).", "r²SCAN relaxation (4 atoms, 567 k-points, 3 steps): 7 s on 4 vCPUs (Intel Xeon).", "r²SCAN relaxation (4 atoms, 3,072 k-points, 3 steps): 7 s on 16 vCPUs (AMD EPYC).", "r²SCAN DFPT electron–phonon coupling with its ground state, Boltzmann resistivity and Eliashberg equations (4 atoms, 486 k-points, 18-point q-mesh, 9,216-point fine k- and q-mesh): 8.7 min on 16 vCPUs (AMD EPYC).", "Together these used 2.4 vCPU-hours."]}}